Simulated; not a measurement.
{"formula": "PbMoO4", "space_group": "I4_1/a", "property": "relaxed structure and ground state", "method": {"name": "r²SCAN", "program": "dft", "spin_orbit_shift_from": {"band gap": "r²SCAN+SOC", "formation energy": "r²SCAN+SOC"}, "in_general": "The crystal is relaxed with density functional theory in a plane-wave PAW code, using r²SCAN, a meta-GGA functional, with spin. DFT starts from a learned potential's guess (PET-MAD or PET-OMat) where that lies near the starting structure, and from the starting structure too where the guess goes far. A few collinear magnetic orders are tried wherever a moment survives, and the relaxation keeps the starting symmetry unless such an order lowers it. All this is at 0 K, for perfectly ordered crystals, without zero-point energy, spin–orbit coupling, a Hubbard U or long-range dispersion forces."}, "values": {"volume_Å3_per_atom": 14.96, "density_g_per_cm3": 6.79, "formation_energy_eV_per_atom": -1.974, "cohesive_energy_eV_per_atom": 5.28, "band_gap_eV": 2.99, "least_direct_gap_eV": 3.13, "formation_energy_with_spin_orbit_eV_per_atom": -1.912, "band_gap_with_spin_orbit_eV": 2.86, "magnetic_order": "none"}, "structure": {"origin_choice": 2, "cell": {"a": 5.455, "c": 12.067}, "sites": [["Pb", "4a", 0, 0.25, 0.125], ["Mo", "4b", 0, 0.25, 0.625], ["O", "16f", 0.1385, 0.0165, 0.7063]], "relaxed_in": "r²SCAN", "starting_structure": "a measured one from the Crystallography Open Database", "before_relaxation": {"space_group": "I4_1/a", "origin_choice": 2, "cell": {"a": 5.431, "c": 12.106}, "sites": [["Pb", "4a", 0, 0.25, 0.125], ["Mo", "4b", 0, 0.25, 0.625], ["O", "16f", 0.1366, 0.0148, 0.7061]]}}, "measured": ["Measured at an unlisted temperature: a = 5.431 Å and c = 12.106 Å (Leciejewicz, Zeitschrift für Kristallographie 121, 158, 1965; COD 9008105). The relaxed volume is 0.6% larger. In the measured cell, the relaxed fractional coordinates put every atom within 0.02 Å of its measured place."], "notes_on_the_results": {"notes": ["Relaxed PbMoO₄: space group I4_1/a, 12 atoms in the primitive cell, 14.96 Å³ per atom, 6.79 g/cm³", "Neighbours: Pb has 8 O (4 at 2.61 and 4 at 2.64 Å) [PbO₈ triangular dodecahedron]. Mo has 4 O at 1.78 Å [MoO₄ tetrahedron]. O has 1 Mo at 1.78 Å and 2 Pb at 2.61 and 2.64 Å. The shortest Pb–Mo distance is 3.86 Å.", "Formation energy: −1.974 eV per atom, from fcc Pb (space group Fm-3m), bcc Mo (space group Im-3m) and O₂ molecules.", "Magnetism: no moments survive from a start with parallel spins.", "Band gap (r²SCAN): 2.99 eV, indirect, from a point near k = (0.34, 0.4, 0) to a point near k = (0.47, 0.03, 0.08). The least direct gap is 3.13 eV, at a point near k = (0.47, 0.01, 0). Here k is in the reciprocal axes of the conventional cell.", "Band gap in r²SCAN, with spin–orbit coupling: 2.86 eV, against 2.99 eV without it. With it the least direct gap is 3.00 eV.", "In r²SCAN the coupling raises the formation energy by 0.062 eV per atom, to −1.912."]}, "run_times": {"this_calculation": ["r²SCAN single point, 2 runs (12 atoms): 2 s (32 k-points) and 16 s (75 k-points, spin-polarised) on 4 vCPUs (Intel Xeon).", "r²SCAN relaxation (12 atoms, 75 k-points, 6 steps): 25 s on 4 vCPUs (Intel Xeon).", "r²SCAN relaxation (12 atoms, 200 k-points, 2 steps): 3 s on one H100 GPU.", "r²SCAN single point with band energies, 3 runs (12 atoms, 75 k-points): from 5 s (bands at 15 k-points) to 11 s (bands at 42 k-points) on 4 vCPUs (Intel Xeon), summing to 26 s.", "r²SCAN+SOC single point with band energies, 2 runs (12 atoms, 32 k-points): 14 s (bands at 11 k-points) and 3.6 min (with a search for the band edges over many further k-points) on 16 vCPUs (Intel Xeon).", "Together these used 65 vCPU-minutes and 3 s of an H100."]}}